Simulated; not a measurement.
{"formula": "GeSb4S7", "space_group": "P-3m1", "property": "band gap", "method": {"name": "HSE06, without phonons or spin–orbit coupling, but for the values that name the coupling", "program": "dft"}, "notes": ["The change that spin–orbit coupling makes to the gap is from HSE06 made self-consistent with it.", "In our tests on 16 gaps under 4 eV, HSE06 with the coupling was 0.2 eV narrower than measured on average, and it can be 1 eV narrower in an ionic crystal."], "caution": "The crystal's structure or ground state is in some doubt; see the notes after the results.", "values": {"band_gap_eV": 0.79, "gap_type": "direct", "valence_top_at": "A", "conduction_bottom_at": "A", "least_direct_gap_eV": 0.79, "band_gap_with_spin_orbit_eV": 0.7, "least_direct_gap_with_spin_orbit_eV": 0.7}, "structure": {"cell": {"a": 3.877, "c": 21.718}, "sites": [["Ge", "1a", 0, 0, 0], ["Sb", "2d", "1/3", "2/3", 0.1544], ["Sb", "2d", "1/3", "2/3", 0.4164], ["S", "1b", 0, 0, 0.5], ["S", "2c", 0, 0, 0.22], ["S", "2d", "1/3", "2/3", 0.6496], ["S", "2d", "1/3", "2/3", 0.9299]], "relaxed_in": "r²SCAN+rVV10", "starting_structure": "a calculated one from the Open Quantum Materials Database"}, "ground_state": {"method": "r²SCAN+rVV10", "program": "dft", "energy_above_hull_meV_per_atom": 87, "band_gap_eV": 0.57, "band_gap_with_spin_orbit_eV": 0.49, "magnetic_order": "none"}, "notes_on_the_results": {"notes": ["The remaining notes are on the crystal's structure and ground state.", "Another structure of this formula, one built by analogy with a form of SnSb₄S₇, in space group P2_1/m, whose strongest bonds, judged by their lengths, form chains, lies 62 meV per atom below the crystal."], "on_the_method": {"known_error": "In our tests on 27 semiconductors to which it gave under 1 eV, HSE06 missed the measured gap by 0.2 eV on average."}}, "run_times": {"this_property": ["HSE06 single point with band energies, 2 runs (12 atoms): 27 s (25 k-points, bands at 1 k-point) and 37 s (98 k-points, bands at 4 k-points) on 16 vCPUs (AMD EPYC).", "HSE06+SOC single point with band energies (12 atoms, 25 k-points, bands at 1 k-point): 2.1 min on 16 vCPUs (AMD EPYC).", "Together these used 50 vCPU-minutes."]}}